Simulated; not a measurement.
{"formula": "Sr2FeAlO6", "space_group": "P4/mmm", "property": "Bader charges", "method": {"name": "r²SCAN+U (U = 2.5 eV on Fe), with Bader's analysis of the density", "program": "our DFT code", "known_error": "In our tests on over 100 crystals, our DFT code's and VASP's mean charges of an element differed by 0.01 e in the median, and by about 0.3 e at most, in perchlorates, where our DFT code's match a calculation with all the electrons."}, "notes": ["Sites are numbered by element in the order of the structure's list, and are given only where an element's atoms differ by 0.05 e or more.", "A Bader charge is not an oxidation state: in a salt it's usually smaller, and in an alloy it also counts how the atoms share the space.", "Our own script averages the atoms' charges, and gives any maximum of the density on a bond between two like atoms of a non-metal or metalloid to those atoms.", "Electrons between the atoms, as in an electride, count as an atom's unless the density has a maximum there.", "The remaining notes are on the crystal's structure and ground state.", "r²SCAN+U can choose the wrong magnetic order, or give one to a crystal that really has none."], "caution": "The crystal's structure or ground state is in some doubt; see the notes after the results.", "structure": {"cell": {"a": 3.811, "c": 7.618}, "sites": [["Sr", "2g", 0, 0, 0.2532], ["Fe", "1c", 0.5, 0.5, 0], ["Al", "1d", 0.5, 0.5, 0.5], ["O", "2e", 0, 0.5, 0.5], ["O", "2f", 0, 0.5, 0], ["O", "2h", 0.5, 0.5, 0.2433]], "relaxed_in": "r²SCAN+U (U = 2.5 eV on Fe)", "starting_structure": "a calculated one, made by putting other elements into a structure from the Materials Project or the Crystallography Open Database and relaxing it with the learned potential PET-OMat"}, "values": {"mean_charges_e": {"Sr": 1.62, "Fe": 1.98, "Al": 2.59, "O": -1.3}, "charges_of_unlike_sites_e": {"O1": -1.48, "O2": -1.15, "O3": -1.28}, "mean_basin_volumes_Å3": {"Sr": 14.7, "Fe": 6.4, "Al": 3.2, "O": 12.0}}, "ground_state": {"method": "r²SCAN+U", "program": "our DFT code", "energy_above_hull_meV_per_atom": 42, "magnetic_order": "ferromagnetic"}, "notes_on_the_results": {"notes": ["The remaining notes are on the crystal's structure and ground state.", "The crystal comes out as a metal with its U, which suits insulators: a U favours moments, and an order of charges or orbitals that would open a gap can be missed."]}, "run_times": {"this_property": ["Our DFT code, r²SCAN+U single point with Bader charges (10 atoms, 784 k-points, spin-polarised): 55 s on 4 vCPUs (AMD EPYC)."]}}